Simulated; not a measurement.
{"formula": "Co2Zn11", "space_group": "I-43m", "property": "electron–phonon coupling and superconductivity", "method": {"name": "An attempt at harmonic phonons and their coupling to the electrons by linear response in r²SCAN, without spin–orbit coupling, and then at the isotropic Eliashberg equations, with an assumed μ* of 0.13, the conventional value (arXiv:cond-mat/9604124), which we take at the phonons' root mean square energy", "program": "dft", "known_error": "In our tests on 39 superconductors it gave 0.3 to 5.5 times the measured transition temperature, and typically 1.3 times, on 20 its λ was typically 1.5 times the value inferred from experiment, and a few metals that hardly superconduct, or don't, got transitions of up to 12 K."}, "notes": ["The remaining notes are on the crystal's structure and ground state.", "r²SCAN can give a metal moments that are too large, or that the real one lacks, and can choose the wrong order."], "caution": "Some of these results are doubtful; see the notes after them.", "structure": {"cell": {"a": 8.837}, "sites": [["Co", "8c", 0.1727, 0.1727, 0.1727], ["Zn", "8c", 0.3964, 0.3964, 0.3964], ["Zn", "12e", 0.3552, 0, 0], ["Zn", "24g", 0.1949, 0.1949, 0.4524]], "relaxed_in": "r²SCAN", "starting_structure": "a measured one from the Crystallography Open Database"}, "values": {"electron_phonon_coupling_lambda": null, "superconducting_temperature_K": null}, "ground_state": {"method": "r²SCAN", "program": "dft", "energy_above_hull_meV_per_atom": 0, "magnetic_order": "ferromagnetic"}, "notes_on_the_results": {"notes": ["No value is given. The ground state has moments, which a run in PBEsol didn't keep, and this calculation is of the crystal without them.", "The run's numbers follow all the same. They may be far off.", "The DFT code relaxed the crystal again in r²SCAN, where its volume is 0.7% smaller. Linear response gave its harmonic phonons and their coupling to the electrons, on a mesh that stands for a supercell 15 Å wide. The electrons' smearing of 0.4 eV, with which the phonons were calculated, can hide a weak charge-density wave. For the sums over the Fermi surface, the phonons and their coupling were interpolated onto a much denser mesh.", "Coupling: λ = 0.26, with 0.37 states per eV per atom at r²SCAN's Fermi level. The phonons that couple have a logarithmic mean of 15.6 meV and a root mean square of 18.3 meV, so λ⟨ω²⟩ = 87 meV². That product goes inversely as the mass of the atoms that move, so it weighs light atoms most, and compares the strength of scattering only between crystals of like masses. The highest phonon is 31.2 meV.", "Phonons under 16.9 meV give half of λ. By wavevector, the 48% of the zone that couples most strongly gives half. The three lowest of the 78 branches give 9%. By the atoms that move, Co gives 0.04 and Zn gives 0.22.", "Transition: the isotropic Eliashberg equations give none down to 0.1 K with an assumed repulsion of μ* = 0.13, or even 0.10.", "The coupling makes the electrons 1 + λ = 1.26 times as heavy, and with that their heat capacity over the temperature is γ = 14.18 mJ/(mol K²) per formula unit. The bands alone give a plasma energy of E = 3.3 eV and a Fermi speed of v = 0.39 × 10⁶ m/s, in the mean over directions. With no isotropic transition, no gap, penetration depth or coherence length is given.", "With an eighth of the points on the mesh for the Fermi surface, λ comes out within 1%. The full mesh's density of states is within 3% of the converged one. The phonons' own mesh wasn't refined."]}, "run_times": {"this_property": ["r²SCAN single point (26 atoms, 3×3×3 k-mesh): 16 s on 4 vCPUs (Intel Xeon).", "r²SCAN single point (26 atoms, 7×7×7 k-mesh): 17 s on 16 vCPUs (AMD EPYC).", "r²SCAN relaxation (26 atoms, 5×5×5 k-mesh, 5 steps): 14 s on 16 vCPUs (Intel Xeon).", "r²SCAN DFPT electron–phonon coupling with its ground state, Boltzmann resistivity and Eliashberg equations (26 atoms, 4×4×4 k-mesh, 2×2×2 q-mesh, 12×12×12 fine k- and q-mesh): 48 min on 60 vCPUs (AMD EPYC).", "Together these used 48 vCPU-hours."]}}